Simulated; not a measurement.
{"formula": "NdCrGe3", "space_group": "P6_3/mmc", "property": "shifts of the vibrations at Γ with pressure", "method": {"name": "harmonic modes at Γ, from force constants by displacements in r²SCAN, in cells with 2% less and more volume, with the shape and atoms relaxed, in the same magnetic order", "program": "Our DFT code, with our own scripts for the modes and their slopes", "known_error": "In our only test on a metal, Sb, the slope was nearly twice the measured one, while in 14 insulators without moments, half of 62 measured slopes, all under 10 cm⁻¹ per GPa, were met within 0.4."}, "notes": ["A Grüneisen parameter is −d ln ν/d ln V, and a slope is that times the frequency over the bulk modulus, both at zero pressure and 0 K.", "In our tests, two codes' Grüneisen parameters differed by up to 0.15 for lines above 170 cm⁻¹, and mostly by up to 0.4 for those from 90 to 150, and none under 90 was compared. For a line near 90 cm⁻¹ that pressure softens fast, they were −5.9 and −4.4.", "In our tests on 20 non-magnetic metals in r²SCAN, 1.5 times the k-points along each axis changed the highest line's Grüneisen parameter by 3% or less in 18, and by 10 and 14% in the other two.", "The magnetic order lowers the symmetry, and so splits some lines. Their means are given.", "The k-points can move a metal's low modes far: in our tests a denser mesh raised one by half in one metal, and made a large imaginary one real in another.", "Our tests of these vibrations against measurement had no crystal with a partly filled 4f shell in the core.", "The remaining notes are on the crystal's structure and ground state.", "Nd is calculated as trivalent, with its 4f electrons held in the core, so their moment and levels are left out. Its PAW file is pslibrary's, regenerated with an added f projector that was set by agreement with VASP.", "r²SCAN puts the magnetic metals Cr, Fe and Co too low in energy beside many of their compounds, so one that has been made can seem unstable, most of all where that element is among its competing phases.", "r²SCAN can give a metal moments that are too large, or that the real one lacks, and can choose the wrong order."], "caution": "Some of these results are doubtful; see the notes after them.", "values": {"highest_mode_slope_cm-1_per_GPa": 7.1, "highest_mode_gruneisen_parameter": 1.99, "least_gruneisen_parameter_of_modes_from_50_cm-1": 1.0, "modes": [{"frequency_cm-1": 58, "symmetry": "E2g", "allowed_in": "Raman", "gruneisen_parameter": 1.5, "slope_cm-1_per_GPa": 1.1, "kinetic_energy_and_motion": "Nd 74%, Ge 26%"}, {"frequency_cm-1": 59, "symmetry": "B1g", "allowed_in": "neither Raman nor infrared", "gruneisen_parameter": 2.5, "slope_cm-1_per_GPa": 1.8, "kinetic_energy_and_motion": "Nd 80%, Ge 20%"}, {"frequency_cm-1": 109, "symmetry": "E1u", "allowed_in": "infrared", "gruneisen_parameter": 1.6, "slope_cm-1_per_GPa": 2.1, "kinetic_energy_and_motion": "Nd 52%, Ge 30%, Cr 19%"}, {"frequency_cm-1": 112, "symmetry": "A2u", "allowed_in": "infrared", "gruneisen_parameter": 2.8, "slope_cm-1_per_GPa": 3.8, "kinetic_energy_and_motion": "Nd 64%, Ge 23%"}, {"frequency_cm-1": 118, "symmetry": "E2u", "allowed_in": "neither Raman nor infrared", "gruneisen_parameter": 1.5, "slope_cm-1_per_GPa": 2.2, "kinetic_energy_and_motion": "Ge 75%, Cr 25%"}, {"frequency_cm-1": 127, "symmetry": "E1g", "allowed_in": "Raman", "gruneisen_parameter": 1.9, "slope_cm-1_per_GPa": 3.0, "kinetic_energy_and_motion": "Ge 100%"}, {"frequency_cm-1": 138, "symmetry": "A2g", "allowed_in": "neither Raman nor infrared", "gruneisen_parameter": 1.0, "slope_cm-1_per_GPa": 1.7, "kinetic_energy_and_motion": "Ge 100%"}, {"frequency_cm-1": 148, "symmetry": "B1u", "allowed_in": "neither Raman nor infrared", "gruneisen_parameter": 1.2, "slope_cm-1_per_GPa": 2.1, "kinetic_energy_and_motion": "Ge 100%"}, {"frequency_cm-1": 157, "symmetry": "E2g", "allowed_in": "Raman", "gruneisen_parameter": 1.8, "slope_cm-1_per_GPa": 3.4, "kinetic_energy_and_motion": "Ge 85%"}, {"frequency_cm-1": 158, "symmetry": "B1g", "allowed_in": "neither Raman nor infrared", "gruneisen_parameter": 2.3, "slope_cm-1_per_GPa": 4.4, "kinetic_energy_and_motion": "Ge 80%, Nd 20%"}, {"frequency_cm-1": 203, "symmetry": "E1u", "allowed_in": "infrared", "gruneisen_parameter": 1.21, "slope_cm-1_per_GPa": 3.0, "kinetic_energy_and_motion": "Ge 78%"}, {"frequency_cm-1": 209, "symmetry": "E2u", "allowed_in": "neither Raman nor infrared", "gruneisen_parameter": 2.3, "slope_cm-1_per_GPa": 5.9, "kinetic_energy_and_motion": "Cr 75%, Ge 25%; stretches Cr–Ge"}, {"frequency_cm-1": 210, "symmetry": "B2u", "allowed_in": "neither Raman nor infrared", "gruneisen_parameter": 1.52, "slope_cm-1_per_GPa": 4.0, "kinetic_energy_and_motion": "Ge 52%, Cr 48%; stretches Ge–Ge"}, {"frequency_cm-1": 213, "symmetry": "A2u", "allowed_in": "infrared", "gruneisen_parameter": 1.86, "slope_cm-1_per_GPa": 4.9, "kinetic_energy_and_motion": "Cr 74%, Ge 25%; stretches Cr–Ge"}, {"frequency_cm-1": 215, "symmetry": "E2g", "allowed_in": "Raman", "gruneisen_parameter": 1.42, "slope_cm-1_per_GPa": 3.8, "kinetic_energy_and_motion": "Ge 89%; stretches Ge–Ge"}, {"frequency_cm-1": 240, "symmetry": "E1u", "allowed_in": "infrared", "gruneisen_parameter": 1.92, "slope_cm-1_per_GPa": 5.7, "kinetic_energy_and_motion": "Cr 60%, Ge 40%; stretches Cr–Ge"}, {"frequency_cm-1": 256, "symmetry": "A1g", "allowed_in": "Raman", "gruneisen_parameter": 1.55, "slope_cm-1_per_GPa": 4.9, "kinetic_energy_and_motion": "Ge 100%; stretches Ge–Ge"}, {"frequency_cm-1": 289, "symmetry": "B2u", "allowed_in": "neither Raman nor infrared", "gruneisen_parameter": 1.99, "slope_cm-1_per_GPa": 7.1, "kinetic_energy_and_motion": "Cr 52%, Ge 48%; stretches Cr–Ge"}], "bulk_modulus_GPa": 81, "percent_change_of_axes_for_1_percent_of_volume": {"a": 0.26, "c": 0.48}}, "structure": {"cell": {"a": 6.15, "c": 5.884}, "sites": [["Nd", "2c", "1/3", "2/3", 0.25], ["Cr", "2a", 0, 0, 0], ["Ge", "6h", 0.8045, 0.609, 0.25]], "relaxed_in": "r²SCAN", "starting_structure": "a measured one from the Crystallography Open Database"}, "ground_state": {"method": "r²SCAN", "program": "our DFT code", "energy_above_hull_meV_per_atom": 50, "magnetic_order_without_4f_moments": "antiferromagnetic"}, "notes_on_the_results": {"notes": ["If it's really a metal, free electrons largely hide the infrared lines.", "A separate calculation of its harmonic spectrum, by frozen waves, found no imaginary mode at its own wavevectors."]}, "run_times": {"this_property": ["Our DFT code, r²SCAN relaxation in a fixed cell, 5 runs (20 atoms, 320 k-points, spin-polarised): from 90 s to 2.3 min (both of those: 3 steps) on 16 vCPUs (AMD EPYC), summing to 8.4 min.", "Our DFT code, r²SCAN finite-difference Γ-point phonons with their ground state, 3 runs (20 atoms, 320 k-points, spin-polarised): 46 to 66 min each on 16 vCPUs (Intel Xeon), summing to 3.0 h.", "Together these used 50 vCPU-hours."]}}